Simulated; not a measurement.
{"formula": "HfZr2Ni4Sb4", "space_group": "I-42m", "property": "electronic permittivity and Born charges", "method": {"name": "HSE06 perturbation theory, with the ions held, on the structure from r²SCAN", "program": "dft", "known_error": "In our tests of HSE06 on 19 crystals without moments, the electronic permittivity was typically 2% from the measured one, and at worst 35% too low."}, "notes": ["The structure's stability wasn't tested in HSE06.", "The values leave out spin–orbit coupling."], "caution": "Some of these results are doubtful; see the notes after them.", "values": {"electronic_permittivity": null, "refractive_index": null, "principal_refractive_indices": null, "birefringence": null, "reflectance_below_the_gap": null, "electronic_polarisability_Å3_per_formula_unit": null, "electronic_permittivity_tensor": null, "born_charges_e": null}, "structure": {"cell": {"a": 6.059, "c": 11.991}, "sites": [["Hf", "2a", 0, 0, 0], ["Zr", "4d", 0, 0.5, 0.25], ["Ni", "8i", 0.239, 0.239, 0.1283], ["Sb", "4c", 0, 0.5, 0], ["Sb", "4e", 0, 0, 0.2624]], "relaxed_in": "r²SCAN", "starting_structure": "a calculated one from the Open Quantum Materials Database"}, "ground_state": {"method": "r²SCAN", "program": "dft", "energy_above_hull_meV_per_atom": 1, "magnetic_order": "none"}, "notes_on_the_results": {"notes": ["Those differ slightly, which adds to the error of any difference between the runs, and can by itself fail a check.", "The numbers that follow are only as calculated, and are too unsure to count as results. The response to a field didn't converge with the k-points of our usual mesh, and no finer one was run.", "Electronic permittivity ε∞, with the ions held: 15.96 in the plane of a and b and 15.82 along c, with a mean of 15.92. Well below the gap and above the vibrations, the mean gives a refractive index of 3.989, and the birefringence is 0.017, with the lower index for a field along c.", "Born charges in e, as means over directions: Hf +2.99 (principal values +2.41, +3.28 and +3.28), Zr +2.68, Ni −2.82 (principal values −3.14, −3.02 and −2.30), Sb1 +0.50 (principal values +0.16, +0.28 and +1.07), Sb2 +0.96 (principal values +0.82, +0.85 and +1.19).", "Where the gap without exact exchange is narrow or closed, as it is here, HSE06's electronic permittivity can be far off.", "The remaining notes are on the crystal's structure and ground state.", "Without spin–orbit coupling, a narrow gap in r²SCAN of a compound of Sb, Te, Hg or Tl can be too wide as well as too narrow."]}, "run_times": {"this_property": ["HSE06 single point (11 atoms, 36 k-points): 15 s on 16 vCPUs (AMD EPYC).", "HSE06 DFPT permittivity and Born charges with their ground state (11 atoms, 36 k-points): 14 min on 16 vCPUs (AMD EPYC).", "r²SCAN DFPT permittivity and Born charges with their ground state (11 atoms, 36 k-points): 10 min on 4 vCPUs (Intel Xeon).", "r²SCAN DFPT permittivity and Born charges with their ground state (11 atoms, 5×5×5 k-mesh, further k-points of its own for the field's response): 39 s on 16 vCPUs (AMD EPYC).", "Together these used 4.5 vCPU-hours."]}}